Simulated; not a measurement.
{"formula": "KNdGeS4", "space_group": "P2_1", "property": "second-order optical susceptibility", "method": {"name": "r²SCAN perturbation theory to third order, for the electrons at low frequency with the ions held, on the structure from r²SCAN+rVV10", "program": "Our DFT code, with our own scripts for the figures over directions", "known_error": "In our tests on 17 crystals with gaps over 1.5 eV in r²SCAN, a main entry was typically 15% from the one measured with infrared light and at worst 3 times it, in NaNO₂, and small entries were far rougher."}, "notes": ["The response has local fields but no excitons, and keeps r²SCAN's own gap, which is about 2.7 eV on its k-mesh, though a mesh can miss the band edges.", "d is half of χ⁽²⁾, in Voigt's notation with x along a, y along b and z normal to both. Symmetry, and Kleinman's at low frequency, gives the entries that aren't listed, and all change sign in the inverted crystal.", "A powder's d is Kurtz and Perry's root mean square over orientations, which ignores phase matching. The largest d is a size, without its sign.", "The tests that give the known error had no compound of Nd.", "The remaining notes are on the crystal's structure and ground state.", "Nd is calculated as trivalent, with its 4f electrons held in the core, so their moment and levels are left out. Its PAW file is pslibrary's, regenerated with an added f projector that was set by agreement with VASP.", "The gap in r²SCAN+rVV10 is usually too narrow, but the 4f levels that are left out, above all Pr's and Tb's, can really lie inside a wide gap, and make the real one narrower still."], "values": {"powder_d_pm_per_V": 3.45, "largest_d_with_pump_and_harmonic_polarised_alike_pm_per_V": 7.8, "light_polarised_for_that_d": "along b", "d_pm_per_V": {"d22": 7.8, "d16": -2.46, "d23": -2.23, "d14": 0.38}, "refractive_indices_for_light_polarised": {"at θ = 3° from z and φ = 0° from x": 1.962, "along b": 2.192, "at θ = 87° from z and φ = 180° from x": 2.248}, "miller_ratio_pm_per_V": 0.076}, "structure": {"cell": {"a": 6.591, "b": 6.696, "c": 8.566, "beta": 107.71}, "sites": [["K", "2a", 0.2331, 0, 0.4353], ["Nd", "2a", 0.2706, 0.0131, 0.9467], ["Ge", "2a", 0.2804, 0.4831, 0.1843], ["S", "2a", 0.0823, 0.4804, 0.3467], ["S", "2a", 0.0818, 0.4322, 0.9273], ["S", "2a", 0.4767, 0.7433, 0.7693], ["S", "2a", 0.4833, 0.7525, 0.2157]], "relaxed_in": "r²SCAN+rVV10", "starting_structure": "a calculated one from the Materials Project"}, "ground_state": {"method": "r²SCAN+rVV10", "program": "our DFT code", "energy_above_hull_meV_per_atom": 0, "magnetic_order_without_4f_moments": "none"}, "notes_on_the_results": {"notes": ["Miller's ratio is the powder's d over the cube of the mean linear susceptibility. The run bounds its own numerical error at 0.16 pm/V in an entry of d."]}, "run_times": {"this_property": ["Our DFT code, r²SCAN DFPT Raman tensors and χ⁽²⁾ with their ground state (14 atoms, 48 k-points, 144-point k-mesh for the field's response in a reduced basis): 18 min on 16 vCPUs (AMD EPYC)."]}}